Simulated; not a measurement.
{"molecule": "GeMeF3", "what": "The cross section and rate for the ionisation of trifluoro(methyl)germane by electrons, with its polarisability, in the gas", "formula": "CH3F3Ge", "ligands": {"Me": "methyl"}, "about": "Each species is calculated as one molecule in vacuum, in its lowest form found. Molecules are chosen to fill series, and some have never been made.", "series": ["The ions of MMeF3, in the gas", "The ions of GeF3X, in the gas", "The ions of GeMeX3, in the gas", "The ions of GeMe₄₋ₙFₙ, in the gas", "The ions of GeMeFₙ, in the gas"], "method": {"structure": "The lowest form found of the neutral, a singlet, from starts that the learned potential OrbMol-v2 proposed. It was relaxed in ωB97X-D3(BJ), in PySCF.", "cross_section": "The binary-encounter-Bethe (BEB) model of Kim and Rudd (Phys. Rev. A 50, 3954), a formula with no fitted constant, on the binding and kinetic energies of Hartree–Fock orbitals from PySCF 2.15.1. Those are in def2-TZVP. The level with the largest share (94%) of the orbital that ωB97X-D3(BJ)'s ion lacks is moved to ωB97M-V's vertical ionisation energy, as is any that lies above that, and the others keep Hartree–Fock's energies, which are often too deep. The rates depend strongly on those levels, so they're rougher than the peak. It's the total over all the ions that a collision gives, but leaves out excitation followed by autoionisation. Orbitals of like energies are listed together. Atoms beyond Ne have that basis uncontracted, and SBKJC core potentials, after Huo and Kim (Chem. Phys. Lett. 319, 576). Ionisation from those cores is left out.", "on_G₀W₀'s_levels": "The same sum, on ωB97X-D3(BJ)'s orbitals in that basis, with their binding energies from PySCF's G₀W₀ (density-fitted, by analytic continuation), and with no level moved. Each estimates a band of the photoelectron spectrum, without spin–orbit coupling, though beyond about 20 eV a real band often breaks up into satellites. Levels that DFT puts deeper than 40 eV only keep DFT's energies, and are marked so. A level's make-up is Löwdin's, in the free atoms' orbitals.", "dipole_and_polarisability": "ωB97M-V without its VV10 term, in PySCF, with all electrons in x2c-TZVPPall and diffuse functions. The polarisability is the electronic part alone, from the dipole in small static fields."}, "checks_against_measurements": ["On 13 measured peak cross sections of main-group molecules (etchants, CO2 and halides of Si, Ga, Ge and Sn), BEB on Hartree–Fock's levels is off by a mean of 1.54 Å² (20.6%), and it misses the limits that were set beforehand (20% in values, 50% in their differences, and 85% of those with the right sign). Its mean signed error is -9.8%, and its largest is 3.71 Å². Its differences between related molecules are 38% off, and 10 of the 11 that are clearly not zero have the right sign. On those 13, BEB on G₀W₀'s levels is off by 22.7%, and misses the limits too. On 7 more (alcohols, oxides of nitrogen and C2H2), which are too few to judge, the two are off by 12.5% and 20.6%, or 16.1% and 19.5% with a rough value for SiMe4.", "The rates, and the cross sections away from the peak, aren't checked.", "On 240 measured photoelectron bands up to 20 eV, of 50 small closed-shell molecules with no metal (matched in order), G₀W₀ is off by a mean of 0.24 eV (1.6%) and at most 1.0 eV, which passes the limit of 3% that was set beforehand. On 58 measured first bands of closed shells, many with heavy atoms, G₀W₀ is off by a mean of 0.15 eV (1.3%) and at most 0.5 eV, which passes the limit of 3% that was set beforehand. Radicals' aren't checked.", "On 16 measured polarisabilities (of hydrides, halides, three metallocenes and OsO4), ωB97M-V is off by a mean of 0.31 Å³ (3.6%), which passes the limit of 6% that was set beforehand, as do its trends. It had no case like this one, so this counts as unchecked."], "vertical_ionisation_energy_eV": {"ωB97M-V": 13.09, "PBE0-D3(BJ)": 12.85, "r²SCAN-D4": 12.52, "B2GP-PLYP-D3(BJ)": 13.16, "CCSD(T)": 13.31}, "Hartree–Fock_orbitals_[binding_eV,kinetic_eV,electrons]": [[14.3, 41.8, 2, "moved to the ionisation energy"], [16.6, 31.5, 4], [17.3, 85.1, 6], [17.8, 80.6, 4], [18.5, 72.2, 2], [19.0, 72.9, 4], [21.7, 59.7, 2], [27.3, 32.6, 2], [42.8, 103.2, 6], [306.8, 435.9, 2], [715.4, 1013.4, 6]], "BEB_cross_section_Å²": {"15 eV": 0.114, "20 eV": 0.965, "30 eV": 3.49, "50 eV": 6.19, "70 eV": 7.24, "100 eV": 7.64, "200 eV": 6.79, "500 eV": 4.37, "1000 eV": 2.75}, "its_peak": {"eV": 104, "Å²": 7.64}, "BEB_rate_coefficient_for_Maxwellian_electrons_m³_per_s": {"kT = 2 eV": {"value": 2.1e-17, "with_the_methods'_highest_and_lowest_ionisation_energies": [2e-17, 2.7e-17]}, "kT = 3 eV": {"value": 3.4e-16, "with_the_methods'_highest_and_lowest_ionisation_energies": [3.3e-16, 3.9e-16]}, "kT = 5 eV": {"value": 4e-15, "with_the_methods'_highest_and_lowest_ionisation_energies": [3.9e-15, 4.2e-15]}, "kT = 10 eV": {"value": 3.3e-14, "with_the_methods'_highest_and_lowest_ionisation_energies": [3.2e-14, 3.4e-14]}}, "on_G₀W₀'s_levels": {"G₀W₀_levels_[binding_eV,kinetic_eV,electrons,make-up]": [[13.5, 53.8, 2, "44% C 2p, 41% F 2p"], [15.1, 86.1, 6, "97% F 2p"], [15.6, 81.1, 4, "95% F 2p"], [15.9, 40.0, 4, "46% C 2p, 28% H 1s"], [16.5, 64.2, 2, "72% F 2p"], [17.1, 66.3, 4, "73% F 2p"], [19.8, 57.1, 2, "57% F 2p, 20% Ge 4s"], [24.4, 33.5, 2, "50% C 2s, 34% H 1s"], [36.9, 103.3, 6, "88% F 2s"], [280.8, 435.5, 2, "99% C 1s", "DFT's"], [673.6, 1012.9, 6, "100% F 1s", "DFT's"]], "BEB_cross_section_Å²": {"15 eV": 0.0737, "20 eV": 1.48, "30 eV": 4.36, "50 eV": 7.3, "70 eV": 8.41, "100 eV": 8.78, "200 eV": 7.72, "500 eV": 4.93, "1000 eV": 3.09}, "its_peak": {"eV": 100, "Å²": 8.78}, "BEB_rate_coefficient_for_Maxwellian_electrons_m³_per_s": {"kT = 2 eV": 2.9e-17, "kT = 3 eV": 4.8e-16, "kT = 5 eV": 5.3e-15, "kT = 10 eV": 4.1e-14}, "agreement": "Its first level, at 13.45 eV, is 3% above ωB97M-V's vertical ionisation energy. Its peak is 15% above that on Hartree–Fock's levels, and its rate at kT = 3 eV is 40% above theirs."}, "in_ωB97M-V": {"dipole_moment_D": 3.77, "mean_polarisability_Å³": 6.0}, "atoms_in_ωB97X-D3(BJ)_Å": "Ge 0.000 0.000 0.000; C 1.874 -0.166 0.331; H 2.408 0.614 -0.212; H 2.061 -0.060 1.400; H 2.213 -1.145 -0.005; F -0.411 -0.141 -1.662; F -0.646 1.509 0.506; F -0.932 -1.195 0.809", "run_times": ["ωB97X-D3(BJ) relaxations of a neutral species, with its vibrations, and its single points in four functionals and with spin–orbit coupling, and its ions at that structure, its Hartree–Fock orbitals and its dipole in small fields, in PySCF (8 atoms): 347 s on 4 vCPUs (Intel Xeon).", "ωB97X-D3(BJ) single points of a neutral and its cation, with the neutral's Hartree–Fock orbitals and G0W0 levels, in PySCF (8 atoms): 58 s on 4 vCPUs (Intel Xeon)."]}